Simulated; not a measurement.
{"formula": "Ca2CrO4", "space_group": "Pna2_1", "property": "refractive index and optical absorption", "method": {"name": "r²SCAN+U by independent particles, moved to HSE06's gap, without excitons, local fields, phonons or spin–orbit coupling", "program": "dft", "known_error": "We have no test on magnets, and in our tests on 54 other crystals with direct gaps over 1.2 eV, it missed the refractive index measured below the gap by 3% on average."}, "notes": ["In a magnet one shift for all transitions is crude, and those within an ion's own shell, which colour many such crystals, are missing.", "The onsets share the error of HSE06's gap. In our tests on 44 magnetic insulators of 3d metals, HSE06 missed the measured gap, mostly an edge of absorption, by 0.7 eV on average, and was usually too wide.", "The remaining notes are on the crystal's structure and ground state.", "In our tests on oxides, the gap in r²SCAN with a U missed measured ones by 0.5 eV on average, and was about as often too wide as too narrow.", "r²SCAN+U can choose the wrong magnetic order, or give one to a crystal that really has none."], "caution": "Some of these results are doubtful; see the notes after them.", "values": {"refractive_index_at_long_wavelengths": 1.95, "electronic_permittivity": 3.82, "refractive_index_at_589_nm": 2.0, "refractive_index_at_589_nm_by_polarisation": {"along a": 2.0, "along b": 2.02, "along c": 1.99}, "birefringence_at_long_wavelengths": 0.024, "birefringence_at_589_nm": 0.025, "abbe_number": 27, "onset_of_direct_absorption_at_1_per_μm_eV": 3.65, "onset_above_band_gap_eV": 0.02, "onset_of_direct_absorption_at_10_per_μm_eV": 5.29, "direct_absorption_at_589_nm_per_μm": 0, "efficiency_of_an_ideal_solar_cell_0.5_μm_thick_by_direct_absorption_percent": 0.7}, "structure": {"cell": {"a": 6.842, "b": 9.593, "c": 5.467}, "sites": [["Ca", "4a", 0.0097, 0.2085, -0.0132], ["Ca", "4a", 0.164, 0.5601, 0], ["Cr", "4a", 0.1811, 0.9179, -0.0015], ["O", "4a", 0.0327, 0.0201, 0.6599], ["O", "4a", 0.1424, 0.5494, 0.4489], ["O", "4a", 0.2071, 0.7695, 0.8076], ["O", "4a", 0.2161, 0.3442, 0.7754]], "relaxed_in": "r²SCAN+U (U = 1 eV on Cr)", "starting_structure": "a guess, made by putting other elements into another crystal's structure, and relaxing or resizing it with learned potentials"}, "ground_state": {"method": "r²SCAN+U", "program": "dft", "energy_above_hull_meV_per_atom": 42, "magnetic_order": "antiferromagnetic"}, "notes_on_the_results": {"notes": ["Every transition is moved up by 1.66 eV, which makes the least direct gap 3.64 eV, as in HSE06. That is also its band gap, to within 0.02 eV.", "The transition across r²SCAN+U's least direct gap is weak: its Kane energy 2|p|²/m is 0.01 eV, as a mean over polarisations (0.00 along a, 0.02 along b and 0.01 along c). Several states lie at each end, and the Kane energy is summed over those at one end. The first transition at that point whose mean Kane energy is 1 eV or more lies 2.88 eV higher.", "Some polarisation reaches 1 per μm at 3.64 eV, and at 3.72 eV all of them do, a spread of 0.08 eV. By axis, it is first reached at 3.72 eV along a, 3.64 eV along b and 3.66 eV along c.", "Up to 11 eV, the mean ε₂, smoothed by 0.1 eV, has peaks of 0.68 at 3.8 eV, 5.0 at 7.1 eV, 4.3 at 8.0 eV and 4.5 at 9.4 eV.", "The order of its spins splits polarisations that the given structure makes alike, so the spread of the onsets is unsure, and the birefringence may owe something to that order."]}, "run_times": {"this_property": ["HSE06 single point with band energies (56 atoms, 12 k-points, bands at 5 k-points, spin-polarised): 5.0 min on 32 vCPUs (Intel Xeon).", "r²SCAN+U single point with independent-particle optics (56 atoms, 64 k-points, 510 bands, k·p interpolation between the k-points, spin-polarised): 11 min on 16 vCPUs (Intel Xeon).", "r²SCAN+U single point with independent-particle optics (56 atoms, 64 k-points, 1 k-point for the optics, 197 empty bands, spin-polarised): 12 min on 16 vCPUs (Intel Xeon).", "Together these used 8.8 vCPU-hours."]}}